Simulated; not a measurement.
{"series": "Guests between the atoms in In2O3 (Ia-3)", "what_changes": "the guest", "about": "These values are gathered from the members' own records, and the series may have further members that aren't given here. A pair of members is compared in the methods that have both. The methods disagree on it if two put it in opposite orders, each by more than any stated margin, and it's otherwise too close to tell if one is within that margin. Signs are counted likewise. A percentage is null where the mean size is within the margin. Agreement between methods doesn't show that they're right.", "quantities": [{"quantity": "the donor level, at which it stops being positive, in eV below the conduction-band bottom", "methods_and_checks": ["Each member is one guest atom in a supercell at one k-point, corrected for the cell's size, and usually by a larger cell in r²SCAN, which in narrow gaps has four. With VASP its structures were searched for in PBEsol and relaxed in r²SCAN, with rVV10 where that is named. The hybrids HSE06 and DD-RSH-CAM, in our DFT code, start mainly from those and from each other's, and r²SCAN's levels are set against HSE06's band edges, so the three aren't independent. Spin–orbit coupling is left out. Where an element has several sites, members may be on different ones. A value that isn't settled is left out, and the members' own records have further doubts. On 104 measured levels r²SCAN was 14% of the gap off on average, which passed our mark. It missed on 3d metals on a site and in Ge. On 105 measured levels HSE06 was 13% of the gap off on average, which passed our mark. It missed on 3d metals on a site, on interstitials and in Ge. On 98 measured levels DD-RSH-CAM was 16% of the gap off on average, which passed our mark. It missed on 3d metals on a site, on interstitials, in Ge, on single acceptors, on interstitial hydrogen and on 3d metals. The tests of the method as it's run here weren't blind: the calculation, and our rules for which values count, were refined after results on those cases had been seen, though nothing was fitted to them. In earlier blind tests against measurement, all three passed our mark on hydrogen and missed it on single donors, and r²SCAN passed it on 3d metals and missed it on single acceptors. A level in the gap is never negative, so the tally of signs says nothing here."], "members": [{"member": "H", "note": "A hydrogen-like model gives it in each method.", "r²SCAN": 0.03, "HSE06": 0.03, "DD-RSH-CAM": 0.03}, {"member": "Li", "note": "A hydrogen-like model gives it in each method.", "r²SCAN": 0.03, "HSE06": 0.03, "DD-RSH-CAM": 0.03}, {"member": "B", "note": "A hydrogen-like model gives it in each method.", "r²SCAN": 0.03, "HSE06": 0.03, "DD-RSH-CAM": 0.03}, {"member": "C", "note": "A hydrogen-like model gives it in r²SCAN. It isn't settled in HSE06 and DD-RSH-CAM.", "r²SCAN": 0.03}, {"member": "N", "note": "It was also given starting structures that our other runs suggested, which other members may have lacked.", "r²SCAN": 0.39, "HSE06": 0.39, "DD-RSH-CAM": 0.5}, {"member": "F", "note": "It is (+1/−1) in each method. At a charge of +1 it has taken one O's site in r²SCAN, so the atom without a site is the host's.", "r²SCAN": 1.31, "HSE06": 1.19, "DD-RSH-CAM": 1.37}, {"member": "Na", "note": "A hydrogen-like model gives it in each method.", "r²SCAN": 0.03, "HSE06": 0.03, "DD-RSH-CAM": 0.03}, {"member": "Mg", "note": "A hydrogen-like model gives it in each method.", "r²SCAN": 0.03, "HSE06": 0.03, "DD-RSH-CAM": 0.03}, {"member": "Al", "note": "A hydrogen-like model gives it in each method.", "r²SCAN": 0.03, "HSE06": 0.03, "DD-RSH-CAM": 0.03}, {"member": "Si", "note": "None is counted, though there may be one, in r²SCAN. It isn't settled in HSE06 and DD-RSH-CAM."}, {"member": "P", "note": "A hydrogen-like model gives it in r²SCAN and HSE06. It isn't settled in DD-RSH-CAM. It was also given starting structures that our other runs suggested, which other members may have lacked.", "r²SCAN": 0.03, "HSE06": 0.03}, {"member": "Cl", "note": "It is (+1/−1) in each method. It was also given starting structures that our other runs suggested, which other members may have lacked. At a charge of +2 and +1 it has taken one O's site in r²SCAN, so the atom without a site is the host's.", "r²SCAN": 0.55, "HSE06": 0.51, "DD-RSH-CAM": 0.7}, {"member": "Ar", "note": "It is (+2/0) in each method. It was also given starting structures that our other runs suggested, which other members may have lacked. At a charge of +2 it has taken one O's site in r²SCAN, so the atom without a site is the host's. Its charges are probably the host's.", "r²SCAN": 1.63, "HSE06": 1.59, "DD-RSH-CAM": 1.83}, {"member": "K", "note": "A hydrogen-like model gives it in each method.", "r²SCAN": 0.03, "HSE06": 0.03, "DD-RSH-CAM": 0.03}, {"member": "Ti", "note": "None is counted, though there may be one, in r²SCAN. It isn't settled in HSE06 and DD-RSH-CAM."}, {"member": "Fe", "note": "None is counted, though there may be one, in r²SCAN. It isn't settled in HSE06 and DD-RSH-CAM."}, {"member": "Ni", "note": "None is counted, though there may be one, in r²SCAN. It isn't settled in HSE06 and DD-RSH-CAM."}, {"member": "Cu", "note": "A hydrogen-like model gives it in each method.", "r²SCAN": 0.03, "HSE06": 0.03, "DD-RSH-CAM": 0.03}, {"member": "Zn", "note": "A hydrogen-like model gives it in each method.", "r²SCAN": 0.03, "HSE06": 0.03, "DD-RSH-CAM": 0.03}, {"member": "As", "note": "A hydrogen-like model gives it in each method. It was also given starting structures that our other runs suggested, which other members may have lacked.", "r²SCAN": 0.03, "HSE06": 0.03, "DD-RSH-CAM": 0.03}, {"member": "Ru", "note": "A hydrogen-like model gives it in each method.", "r²SCAN": 0.03, "HSE06": 0.03, "DD-RSH-CAM": 0.03}, {"member": "Pd", "r²SCAN": 0.07, "HSE06": 0.08, "DD-RSH-CAM": 0.1}, {"member": "Ag", "note": "A hydrogen-like model gives it in each method.", "r²SCAN": 0.03, "HSE06": 0.03, "DD-RSH-CAM": 0.03}, {"member": "Ta", "note": "None is counted, though there may be one, in r²SCAN. It isn't settled in HSE06 and DD-RSH-CAM. It was also given starting structures that our other runs suggested, which other members may have lacked. At a charge of +5 it has taken one In's site in r²SCAN, so the atom without a site is the host's."}, {"member": "W", "note": "None is counted, though there may be one, in r²SCAN. It isn't settled in HSE06 and DD-RSH-CAM. It was also given starting structures that our other runs suggested, which other members may have lacked. At a charge of +6, +5 and +4 it has taken one In's site in r²SCAN, so the atom without a site is the host's."}, {"member": "Pt", "note": "A hydrogen-like model gives it in each method.", "r²SCAN": 0.03, "HSE06": 0.03, "DD-RSH-CAM": 0.03}, {"member": "Au", "note": "A hydrogen-like model gives it in each method. It was also given starting structures that our other runs suggested, which other members may have lacked.", "r²SCAN": 0.03, "HSE06": 0.03, "DD-RSH-CAM": 0.03}], "agreement": {"margin": 0.05, "all methods": {"on_each_member's_sign": {"agree": 5, "disagree": 0, "too_close_to_tell": 15}, "on_each_pair's_order": {"agree": 70, "disagree": 0, "too_close_to_tell": 120}}, "HSE06 against r²SCAN": {"on_each_member's_sign": {"agree": 5, "disagree": 0, "too_close_to_tell": 15}, "on_each_pair's_order": {"agree": 70, "disagree": 0, "too_close_to_tell": 120}, "mean_difference": -0.0095, "mean_absolute_difference_as_percent_of_the_mean_size": 4.8, "mean_absolute_difference_in_changes_between_members_as_percent_of_their_mean_size": 5.8}, "DD-RSH-CAM against r²SCAN": {"on_each_member's_sign": {"agree": 5, "disagree": 0, "too_close_to_tell": 14}, "on_each_pair's_order": {"agree": 66, "disagree": 0, "too_close_to_tell": 105}, "mean_difference": 0.0289, "mean_absolute_difference_as_percent_of_the_mean_size": 12.6, "mean_absolute_difference_in_changes_between_members_as_percent_of_their_mean_size": 14.0}}}, {"quantity": "the acceptor level, at which it turns negative, in eV above the valence-band top", "methods_and_checks": ["Each member is one guest atom in a supercell at one k-point, corrected for the cell's size, and usually by a larger cell in r²SCAN, which in narrow gaps has four. With VASP its structures were searched for in PBEsol and relaxed in r²SCAN, with rVV10 where that is named. The hybrids HSE06 and DD-RSH-CAM, in our DFT code, start mainly from those and from each other's, and r²SCAN's levels are set against HSE06's band edges, so the three aren't independent. Spin–orbit coupling is left out. Where an element has several sites, members may be on different ones. A value that isn't settled is left out, and the members' own records have further doubts. On 104 measured levels r²SCAN was 14% of the gap off on average, which passed our mark. It missed on 3d metals on a site and in Ge. On 105 measured levels HSE06 was 13% of the gap off on average, which passed our mark. It missed on 3d metals on a site, on interstitials and in Ge. On 98 measured levels DD-RSH-CAM was 16% of the gap off on average, which passed our mark. It missed on 3d metals on a site, on interstitials, in Ge, on single acceptors, on interstitial hydrogen and on 3d metals. The tests of the method as it's run here weren't blind: the calculation, and our rules for which values count, were refined after results on those cases had been seen, though nothing was fitted to them. In earlier blind tests against measurement, all three passed our mark on hydrogen and missed it on single donors, and r²SCAN passed it on 3d metals and missed it on single acceptors. A level in the gap is never negative, so the tally of signs says nothing here."], "members": [{"member": "H", "note": "None was found in each method."}, {"member": "Li", "note": "None was found in each method."}, {"member": "B", "note": "None was found in each method."}, {"member": "C", "note": "None is counted, though there may be one, in r²SCAN. It isn't settled in HSE06 and DD-RSH-CAM."}, {"member": "N", "note": "None is counted, though there may be one, in each method. It was also given starting structures that our other runs suggested, which other members may have lacked."}, {"member": "F", "note": "It is (+1/−1) in each method. At a charge of +1 it has taken one O's site in r²SCAN, so the atom without a site is the host's.", "r²SCAN": 1.29, "HSE06": 1.42, "DD-RSH-CAM": 2.31}, {"member": "Na", "note": "None was found in each method."}, {"member": "Mg", "note": "None is counted, though there may be one, in each method."}, {"member": "Al", "note": "None is counted, though there may be one, in each method."}, {"member": "Si", "note": "None is counted, though there may be one, in r²SCAN. It isn't settled in HSE06 and DD-RSH-CAM."}, {"member": "P", "note": "None was found in r²SCAN and HSE06. It isn't settled in DD-RSH-CAM. It was also given starting structures that our other runs suggested, which other members may have lacked."}, {"member": "Cl", "note": "It is (+1/−1) in each method. It was also given starting structures that our other runs suggested, which other members may have lacked. At a charge of +2 and +1 it has taken one O's site in r²SCAN, so the atom without a site is the host's.", "r²SCAN": 2.05, "HSE06": 2.09, "DD-RSH-CAM": 2.97}, {"member": "Ar", "note": "None was found in r²SCAN and HSE06. None is counted, though there may be one, in DD-RSH-CAM. It was also given starting structures that our other runs suggested, which other members may have lacked. At a charge of +2 it has taken one O's site in r²SCAN, so the atom without a site is the host's. Its charges are probably the host's."}, {"member": "K", "note": "None was found in each method."}, {"member": "Ti", "note": "None is counted, though there may be one, in r²SCAN. It isn't settled in HSE06 and DD-RSH-CAM."}, {"member": "Fe", "note": "None is counted, though there may be one, in r²SCAN. It isn't settled in HSE06 and DD-RSH-CAM."}, {"member": "Co", "note": "None is counted, though there may be one, in r²SCAN and HSE06. It isn't settled in DD-RSH-CAM."}, {"member": "Ni", "note": "None is counted, though there may be one, in r²SCAN. It isn't settled in HSE06 and DD-RSH-CAM."}, {"member": "Cu", "note": "None was found in HSE06. None is counted, though there may be one, in r²SCAN and DD-RSH-CAM."}, {"member": "Zn", "note": "None is counted, though there may be one, in each method."}, {"member": "As", "note": "None was found in each method. It was also given starting structures that our other runs suggested, which other members may have lacked."}, {"member": "Ru", "note": "None is counted, though there may be one, in each method."}, {"member": "Pd", "note": "None is counted, though there may be one, in each method."}, {"member": "Ag", "note": "None was found in r²SCAN and HSE06. None is counted, though there may be one, in DD-RSH-CAM."}, {"member": "Ta", "note": "None is counted, though there may be one, in r²SCAN. It isn't settled in HSE06 and DD-RSH-CAM. It was also given starting structures that our other runs suggested, which other members may have lacked. At a charge of +5 it has taken one In's site in r²SCAN, so the atom without a site is the host's."}, {"member": "W", "note": "None is counted, though there may be one, in r²SCAN. It isn't settled in HSE06 and DD-RSH-CAM. It was also given starting structures that our other runs suggested, which other members may have lacked. At a charge of +6, +5 and +4 it has taken one In's site in r²SCAN, so the atom without a site is the host's."}, {"member": "Pt", "note": "None is counted, though there may be one, in each method."}, {"member": "Au", "note": "None was found in HSE06 and DD-RSH-CAM. None is counted, though there may be one, in r²SCAN. It was also given starting structures that our other runs suggested, which other members may have lacked."}], "agreement": {"margin": 0.05, "all methods": {"on_each_member's_sign": {"agree": 2, "disagree": 0}, "on_each_pair's_order": {"agree": 1, "disagree": 0}}, "HSE06 against r²SCAN": {"on_each_member's_sign": {"agree": 2, "disagree": 0}, "on_each_pair's_order": {"agree": 1, "disagree": 0}, "mean_difference": 0.085, "mean_absolute_difference_as_percent_of_the_mean_size": 5.1, "mean_absolute_difference_in_changes_between_members_as_percent_of_their_mean_size": 11.8}, "DD-RSH-CAM against r²SCAN": {"on_each_member's_sign": {"agree": 2, "disagree": 0}, "on_each_pair's_order": {"agree": 1, "disagree": 0}, "mean_difference": 0.97, "mean_absolute_difference_as_percent_of_the_mean_size": 58.1, "mean_absolute_difference_in_changes_between_members_as_percent_of_their_mean_size": 13.2}}}, {"quantity": "formation energy from the elements at 0 K, with the Fermi level in mid-gap, in eV", "methods_and_checks": ["The guest comes from its element at 0 K, and any atom that it replaces returns to its own, so no compound limits their chemical potentials. The Fermi level is in the middle of HSE06's gap, and each method has its own lowest charge there. The elements have r²SCAN's structures and magnetic orders in each method, but for weak moments and moves worth under 0.05 eV, and any change that r²SCAN found in a larger supercell is added in each. Unless it's noted otherwise, the r²SCAN and rev-vdW-DF2 values are VASP's, shifted by our DFT code's difference from it on single points in r²SCAN. The HSE06 value comes from the same code and supercells as its levels, with no dispersion forces. The rev-vdW-DF2 value comes from single points in VASP on r²SCAN's structures and spins, at each charge within 0.5 eV of the lowest in r²SCAN. HSE06's and rev-vdW-DF2's formation energies haven't been checked against measurements."], "members": [{"member": "H", "r²SCAN": -1.28, "HSE06": -1.36, "rev-vdW-DF2": -1.2}, {"member": "Li", "r²SCAN": -2.46, "HSE06": -2.41, "rev-vdW-DF2": -2.38}, {"member": "B", "r²SCAN": -4.34, "HSE06": -4.62, "rev-vdW-DF2": -4.09}, {"member": "C", "note": "The shift of VASP's values is 0.39 eV downwards.", "r²SCAN": -0.42, "HSE06": -0.81, "rev-vdW-DF2": -0.43}, {"member": "N", "note": "It was also given starting structures that our other runs suggested, which other members may have lacked.", "r²SCAN": 3.09, "HSE06": 2.98, "rev-vdW-DF2": 3.06}, {"member": "F", "note": "The charge in mid-gap is −1 in r²SCAN, +1 in rev-vdW-DF2. At a charge of +1 it has taken one O's site in r²SCAN, so the atom without a site is the host's.", "r²SCAN": -0.64, "rev-vdW-DF2": -0.46}, {"member": "Na", "r²SCAN": -1.0, "HSE06": -0.73, "rev-vdW-DF2": -0.83}, {"member": "Mg", "r²SCAN": -3.24, "HSE06": -2.97, "rev-vdW-DF2": -3.18}, {"member": "Al", "r²SCAN": -4.69, "HSE06": -4.76, "rev-vdW-DF2": -4.31}, {"member": "Si", "note": "The shift of VASP's values is 0.30 eV downwards.", "r²SCAN": -4.58, "HSE06": -4.78, "rev-vdW-DF2": -4.1}, {"member": "P", "note": "The shift of VASP's values is 0.22 eV downwards. It was also given starting structures that our other runs suggested, which other members may have lacked.", "r²SCAN": -2.7, "HSE06": -2.91, "rev-vdW-DF2": -2.3}, {"member": "Cl", "note": "It was also given starting structures that our other runs suggested, which other members may have lacked. At a charge of +2 and +1 it has taken one O's site in r²SCAN, so the atom without a site is the host's.", "r²SCAN": 2.71, "HSE06": 2.75, "rev-vdW-DF2": 2.72}, {"member": "Ar", "note": "It was also given starting structures that our other runs suggested, which other members may have lacked. At a charge of +2 it has taken one O's site in r²SCAN, so the atom without a site is the host's. Its charges are probably the host's.", "r²SCAN": 5.16, "HSE06": 5.27, "rev-vdW-DF2": 5.07}, {"member": "K", "r²SCAN": 1.34, "HSE06": 1.51, "rev-vdW-DF2": 1.34}, {"member": "Ti", "note": "The shift of VASP's values is 0.28 eV downwards.", "r²SCAN": -5.08, "rev-vdW-DF2": -4.9}, {"member": "Fe", "r²SCAN": -0.56, "rev-vdW-DF2": -0.05}, {"member": "Co", "note": "The charge in mid-gap is +2 in r²SCAN, +3 in rev-vdW-DF2.", "r²SCAN": 0.12, "rev-vdW-DF2": 0.67}, {"member": "Ni", "r²SCAN": -0.18, "rev-vdW-DF2": 0.52}, {"member": "Cu", "r²SCAN": 1.02, "HSE06": 1.05, "rev-vdW-DF2": 1.15}, {"member": "Zn", "r²SCAN": -0.74, "HSE06": -0.55, "rev-vdW-DF2": -0.61}, {"member": "As", "note": "It was also given starting structures that our other runs suggested, which other members may have lacked.", "r²SCAN": 0.65, "HSE06": 0.59, "rev-vdW-DF2": 0.55}, {"member": "Mo", "note": "It was also given starting structures that our other runs suggested, which other members may have lacked. At a charge of +6 and +5 it has taken one In's site in r²SCAN, so the atom without a site is the host's.", "r²SCAN": -1.75, "rev-vdW-DF2": -1.48}, {"member": "Ru", "note": "HSE06's value rests on elemental Ru, and a hybrid is poorly suited to a metal with partly filled d bands. The shift of VASP's values is 0.20 eV downwards.", "r²SCAN": 1.18, "HSE06": 0.9, "rev-vdW-DF2": 1.43}, {"member": "Pd", "note": "HSE06's value rests on elemental Pd, and a hybrid is poorly suited to a metal with partly filled d bands.", "r²SCAN": 1.94, "HSE06": 1.99, "rev-vdW-DF2": 2.18}, {"member": "Ag", "r²SCAN": 2.2, "HSE06": 2.4, "rev-vdW-DF2": 2.26}, {"member": "Ta", "note": "HSE06's value rests on elemental Ta, and a hybrid is poorly suited to a metal with partly filled d bands. The shift of VASP's values is 0.26 eV downwards. It was also given starting structures that our other runs suggested, which other members may have lacked. At a charge of +5 it has taken one In's site in r²SCAN, so the atom without a site is the host's.", "r²SCAN": -5.62, "HSE06": -5.41, "rev-vdW-DF2": -5.24}, {"member": "W", "note": "HSE06's value rests on elemental W, and a hybrid is poorly suited to a metal with partly filled d bands. The shift of VASP's values is 0.57 eV downwards. It was also given starting structures that our other runs suggested, which other members may have lacked. At a charge of +6, +5 and +4 it has taken one In's site in r²SCAN, so the atom without a site is the host's.", "r²SCAN": -2.5, "HSE06": -2.09, "rev-vdW-DF2": -2.41}, {"member": "Pt", "note": "HSE06's value rests on elemental Pt, and a hybrid is poorly suited to a metal with partly filled d bands.", "HSE06": 2.6}, {"member": "Au", "note": "It was also given starting structures that our other runs suggested, which other members may have lacked.", "r²SCAN": 3.22, "HSE06": 3.42, "rev-vdW-DF2": 3.23}], "agreement": {"margin": 0.1, "all methods": {"on_each_member's_sign": {"agree": 26, "disagree": 1, "too_close_to_tell": 1}, "on_each_pair's_order": {"agree": 361, "disagree": 5, "too_close_to_tell": 12}}, "rev-vdW-DF2 against r²SCAN": {"on_each_member's_sign": {"agree": 26, "disagree": 1, "too_close_to_tell": 1}, "on_each_pair's_order": {"agree": 366, "disagree": 3, "too_close_to_tell": 9}, "mean_difference": 0.191, "mean_absolute_difference_as_percent_of_the_mean_size": 9.0, "mean_absolute_difference_in_changes_between_members_as_percent_of_their_mean_size": 7.2}, "HSE06 against r²SCAN": {"on_each_member's_sign": {"agree": 22, "disagree": 0}, "on_each_pair's_order": {"agree": 225, "disagree": 2, "too_close_to_tell": 4}, "mean_difference": 0.0236, "mean_absolute_difference_as_percent_of_the_mean_size": 6.9, "mean_absolute_difference_in_changes_between_members_as_percent_of_their_mean_size": 7.0}}}, {"quantity": "its charge with the Fermi level in mid-gap", "methods_and_checks": ["Each member is one guest atom in a supercell at one k-point, corrected for the cell's size, and usually by a larger cell in r²SCAN, which in narrow gaps has four. With VASP its structures were searched for in PBEsol and relaxed in r²SCAN, with rVV10 where that is named. The hybrids HSE06 and DD-RSH-CAM, in our DFT code, start mainly from those and from each other's, and r²SCAN's levels are set against HSE06's band edges, so the three aren't independent. Spin–orbit coupling is left out. Where an element has several sites, members may be on different ones. A value that isn't settled is left out, and the members' own records have further doubts. On 104 measured levels r²SCAN was 14% of the gap off on average, which passed our mark. It missed on 3d metals on a site and in Ge. On 105 measured levels HSE06 was 13% of the gap off on average, which passed our mark. It missed on 3d metals on a site, on interstitials and in Ge. On 98 measured levels DD-RSH-CAM was 16% of the gap off on average, which passed our mark. It missed on 3d metals on a site, on interstitials, in Ge, on single acceptors, on interstitial hydrogen and on 3d metals. The tests of the method as it's run here weren't blind: the calculation, and our rules for which values count, were refined after results on those cases had been seen, though nothing was fitted to them. In earlier blind tests against measurement, all three passed our mark on hydrogen and missed it on single donors, and r²SCAN passed it on 3d metals and missed it on single acceptors. In the tallies, a charge of 0 or two equal charges count as too close to tell."], "members": [{"member": "H", "r²SCAN": 1.0, "HSE06": 1.0, "DD-RSH-CAM": 1.0}, {"member": "Li", "r²SCAN": 1.0, "HSE06": 1.0, "DD-RSH-CAM": 1.0}, {"member": "B", "r²SCAN": 3.0, "HSE06": 3.0, "DD-RSH-CAM": 3.0}, {"member": "C", "r²SCAN": 4.0, "HSE06": 4.0, "DD-RSH-CAM": 4.0}, {"member": "N", "note": "It was also given starting structures that our other runs suggested, which other members may have lacked.", "r²SCAN": 2.0, "HSE06": 2.0, "DD-RSH-CAM": 2.0}, {"member": "F", "note": "At a charge of +1 it has taken one O's site in r²SCAN, so the atom without a site is the host's.", "r²SCAN": -1.0}, {"member": "Na", "r²SCAN": 1.0, "HSE06": 1.0, "DD-RSH-CAM": 1.0}, {"member": "Mg", "r²SCAN": 2.0, "HSE06": 2.0, "DD-RSH-CAM": 2.0}, {"member": "Al", "r²SCAN": 3.0, "HSE06": 3.0, "DD-RSH-CAM": 3.0}, {"member": "Si", "r²SCAN": 4.0, "HSE06": 4.0, "DD-RSH-CAM": 4.0}, {"member": "P", "note": "It was also given starting structures that our other runs suggested, which other members may have lacked.", "r²SCAN": 5.0, "HSE06": 5.0}, {"member": "Cl", "note": "It was also given starting structures that our other runs suggested, which other members may have lacked. At a charge of +2 and +1 it has taken one O's site in r²SCAN, so the atom without a site is the host's.", "r²SCAN": 1.0, "HSE06": 1.0, "DD-RSH-CAM": 1.0}, {"member": "Ar", "note": "It was also given starting structures that our other runs suggested, which other members may have lacked. At a charge of +2 it has taken one O's site in r²SCAN, so the atom without a site is the host's. Its charges are probably the host's.", "r²SCAN": 0.0, "HSE06": 0.0, "DD-RSH-CAM": 2.0}, {"member": "K", "r²SCAN": 1.0, "HSE06": 1.0, "DD-RSH-CAM": 1.0}, {"member": "Ti", "r²SCAN": 4.0}, {"member": "Fe", "r²SCAN": 3.0}, {"member": "Co", "r²SCAN": 2.0}, {"member": "Ni", "r²SCAN": 2.0}, {"member": "Cu", "r²SCAN": 2.0, "HSE06": 2.0, "DD-RSH-CAM": 2.0}, {"member": "Zn", "r²SCAN": 2.0, "HSE06": 2.0, "DD-RSH-CAM": 2.0}, {"member": "As", "note": "It was also given starting structures that our other runs suggested, which other members may have lacked.", "r²SCAN": 3.0, "HSE06": 3.0, "DD-RSH-CAM": 5.0}, {"member": "Mo", "note": "It was also given starting structures that our other runs suggested, which other members may have lacked. At a charge of +6 and +5 it has taken one In's site in r²SCAN, so the atom without a site is the host's.", "r²SCAN": 5.0}, {"member": "Ru", "r²SCAN": 3.0, "HSE06": 3.0, "DD-RSH-CAM": 3.0}, {"member": "Pd", "r²SCAN": 2.0, "HSE06": 2.0, "DD-RSH-CAM": 2.0}, {"member": "Ag", "r²SCAN": 1.0, "HSE06": 1.0, "DD-RSH-CAM": 1.0}, {"member": "Ta", "note": "It was also given starting structures that our other runs suggested, which other members may have lacked. At a charge of +5 it has taken one In's site in r²SCAN, so the atom without a site is the host's.", "r²SCAN": 5.0, "HSE06": 5.0, "DD-RSH-CAM": 5.0}, {"member": "W", "note": "It was also given starting structures that our other runs suggested, which other members may have lacked. At a charge of +6, +5 and +4 it has taken one In's site in r²SCAN, so the atom without a site is the host's.", "r²SCAN": 6.0, "HSE06": 6.0}, {"member": "Pt", "HSE06": 2.0}, {"member": "Au", "note": "It was also given starting structures that our other runs suggested, which other members may have lacked.", "r²SCAN": 1.0, "HSE06": 1.0, "DD-RSH-CAM": 1.0}], "agreement": {"all methods": {"on_each_member's_sign": {"agree": 21, "disagree": 0, "too_close_to_tell": 1}, "on_each_pair's_order": {"agree": 177, "disagree": 9, "too_close_to_tell": 45}}, "HSE06 against r²SCAN": {"on_each_member's_sign": {"agree": 21, "disagree": 0, "too_close_to_tell": 1}, "on_each_pair's_order": {"agree": 192, "disagree": 0, "too_close_to_tell": 39}, "mean_difference": 0.0, "mean_absolute_difference_as_percent_of_the_mean_size": 0.0, "mean_absolute_difference_in_changes_between_members_as_percent_of_their_mean_size": 0.0}, "DD-RSH-CAM against r²SCAN": {"on_each_member's_sign": {"agree": 19, "disagree": 0, "too_close_to_tell": 1}, "on_each_pair's_order": {"agree": 137, "disagree": 9, "too_close_to_tell": 44}, "mean_difference": 0.2, "mean_absolute_difference_as_percent_of_the_mean_size": 9.5, "mean_absolute_difference_in_changes_between_members_as_percent_of_their_mean_size": 26.1}}}, {"quantity": "the distance from the guest to its nearest atom at that charge, in Å", "methods_and_checks": ["It is VASP's, in the first supercell, after a search in PBEsol, and wasn't checked against measurement. Each functional relaxes from the last one's structure, and stops once it's predicted to gain under 8 meV more (16 in r²SCAN, after its first step), so distances may be a few hundredths of an Å off its own minimum, or still the last one's."], "members": [{"member": "H", "r²SCAN": 1.0}, {"member": "Li", "r²SCAN": 1.82}, {"member": "B", "r²SCAN": 1.49}, {"member": "C", "r²SCAN": 1.28}, {"member": "N", "note": "It was also given starting structures that our other runs suggested, which other members may have lacked.", "r²SCAN": 1.36}, {"member": "F", "note": "At a charge of +1 it has taken one O's site in r²SCAN, so the atom without a site is the host's.", "r²SCAN": 2.24}, {"member": "Na", "r²SCAN": 2.26}, {"member": "Mg", "r²SCAN": 2.09}, {"member": "Al", "r²SCAN": 1.74}, {"member": "Si", "r²SCAN": 1.63}, {"member": "P", "note": "It was also given starting structures that our other runs suggested, which other members may have lacked.", "r²SCAN": 1.54}, {"member": "Cl", "note": "It was also given starting structures that our other runs suggested, which other members may have lacked. At a charge of +2 and +1 it has taken one O's site in r²SCAN, so the atom without a site is the host's.", "r²SCAN": 2.41}, {"member": "Ar", "note": "It was also given starting structures that our other runs suggested, which other members may have lacked. At a charge of +2 it has taken one O's site in r²SCAN, so the atom without a site is the host's. Its charges are probably the host's.", "r²SCAN": 2.49}, {"member": "K", "r²SCAN": 2.41}, {"member": "Ti", "r²SCAN": 1.89}, {"member": "Fe", "r²SCAN": 1.93}, {"member": "Co", "r²SCAN": 2.12}, {"member": "Ni", "r²SCAN": 2.08}, {"member": "Cu", "r²SCAN": 2.04}, {"member": "Zn", "r²SCAN": 2.1}, {"member": "As", "note": "It was also given starting structures that our other runs suggested, which other members may have lacked.", "r²SCAN": 1.82}, {"member": "Mo", "note": "It was also given starting structures that our other runs suggested, which other members may have lacked. At a charge of +6 and +5 it has taken one In's site in r²SCAN, so the atom without a site is the host's.", "r²SCAN": 1.86}, {"member": "Ru", "r²SCAN": 2.07}, {"member": "Pd", "r²SCAN": 2.22}, {"member": "Ag", "r²SCAN": 2.37}, {"member": "Ta", "note": "It was also given starting structures that our other runs suggested, which other members may have lacked. At a charge of +5 it has taken one In's site in r²SCAN, so the atom without a site is the host's.", "r²SCAN": 1.97}, {"member": "W", "note": "It was also given starting structures that our other runs suggested, which other members may have lacked. At a charge of +6, +5 and +4 it has taken one In's site in r²SCAN, so the atom without a site is the host's.", "r²SCAN": 1.87}, {"member": "Au", "note": "It was also given starting structures that our other runs suggested, which other members may have lacked.", "r²SCAN": 2.02}]}]}